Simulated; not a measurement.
{"formula": "RbKCeBr6", "space_group": "P-31c", "property": "relaxed structure and formation energy", "method": {"name": "r²SCAN+rVV10", "program": "dft", "known_error": "On compounds with a large volume per atom in our tests, it missed measured formation enthalpies by 0.06 eV per atom and volumes by 1.7% on average. Its competing phases and elements may have used any of our builds. Put on one zero, their energies agreed within 0.13 meV per atom in nine of ten, but about one magnetic run in fifty ended in another state."}, "notes": ["A learned potential took the relaxation's first steps, and DFT finished it. No distortion of lower symmetry was looked for, except any that an order of spins or orbitals brings, so the crystal may be unstable against one.", "The hull is built from a list of measured and predicted phases of these elements, in the same method. Most of those were relaxed by a learned potential and then loosely by DFT, which in a few left the potential's cell as it was.", "The formation energy is relative to bcc Rb, bcc K, fcc Ce and solid Br₂.", "Our list of phases has no other structure of this formula, so none was compared.", "r²SCAN leaves the 4f electron of trivalent Ce at the Fermi level, which can make an insulator a metal. A partly filled 4f shell has several states in r²SCAN, and a calculation can end in one that is up to 0.1 eV per atom above the lowest.", "The gap of a halide in r²SCAN+rVV10 is typically 25 to 35% too narrow, by our tests."], "caution": "Some of these results are doubtful; see the notes after them.", "structure": {"cell": {"a": 8.041, "c": 12.926}, "sites": [["Rb", "2b", 0, 0, 0], ["K", "2c", "1/3", "2/3", 0.25], ["Ce", "2d", "2/3", "1/3", 0.25], ["Br", "12i", 0.0443, 0.3888, 0.6262]], "relaxed_in": "r²SCAN+rVV10", "before_relaxation": {"source": "a calculated one from the Alexandria database", "space_group": "P-31c", "cell": {"a": 8.162, "c": 13.83}, "sites": [["Rb", "2b", 0, 0, 0], ["K", "2c", "1/3", "2/3", 0.25], ["Ce", "2d", "2/3", "1/3", 0.25], ["Br", "12i", 0.0485, 0.3887, 0.6334]]}}, "values": {"formation_energy_eV_per_atom": -1.865, "energy_above_hull_meV_per_atom": 48, "cohesive_energy_eV_per_atom": 3.53, "band_gap_eV": 1.45, "gap_is_direct": true, "least_direct_gap_eV": 1.45, "density_g_per_cm3": 3.41, "volume_Å3_per_atom": 40.21, "magnetic_order": "none", "dimensions_of_bonding": 3, "is_polar": false, "nearest_neighbours_Å": {"Ce–Br": 2.79, "K–Br": 3.26, "Rb–Br": 3.38}, "neighbours": {"Rb": "6 Br at 3.38 Å [RbBr₆ octahedron, angles 81 to 99°]", "K": "6 Br at 3.26 Å [KBr₆ octahedron, angles 72 to 98°]", "Ce": "6 Br at 2.79 Å [CeBr₆ octahedron]", "Br": "1 Ce at 2.79 Å, 1 K at 3.26 Å and 1 Rb at 3.38 Å"}, "lowest_mixture_of_other_formulas": [{"formula": "K2CeBr6", "space_group": "P2_1/c", "share_of_atoms": 0.5, "formation_energy_eV_per_atom": -1.9, "structure_is_from": "Alexandria"}, {"formula": "Rb2CeBr6", "space_group": "P2_1/c", "share_of_atoms": 0.5, "formation_energy_eV_per_atom": -1.926, "structure_is_from": "Alexandria"}], "energy_above_that_mixture_meV_per_atom": 48}, "notes_on_the_results": {"notes": ["No moments survive from a start with parallel spins.", "The band gap is direct, at a point near k = (0.67, −0.33, 0.33). The conduction bands are as low at M, to within 0.01 eV. Here k is in the reciprocal axes of the conventional cell.", "Its Ce comes out tetravalent, with no moment, which is doubtful in a compound without N, O, F or Cl: in our tests Ce was trivalent in all 30 such compounds that had a gap and a measured structure, though most of their formulas ask for that. So the real crystal, if it exists, may have moments on Ce, and then a narrower gap or none, whatever the method's usual error."]}, "run_times": {"relaxation_and_ground_state": ["The learned potential PET-MAD, first guess at the structure, which DFT may not use (18 atoms): 12 s on 4 vCPUs (Intel Xeon).", "r²SCAN+rVV10 single point (18 atoms, 18 k-points, spin-polarised): 38 s on 4 vCPUs (Intel Xeon).", "r²SCAN+rVV10 relaxation, 3 runs (18 atoms): from 4 s (18 k-points, 2 steps) to 12 s (75 k-points, 2 steps) on 16 vCPUs, summing to 23 s.", "r²SCAN+rVV10 single point with band energies, 2 runs (18 atoms, 18 k-points): 7 s (bands at 24 k-points) and 24 s (bands at 34 k-points) on 16 vCPUs.", "Together these used 18 vCPU-minutes."]}}